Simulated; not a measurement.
{"formula": "V2Ru3Pt3", "space_group": "Pmmm", "property": "optical response and colour of a metal", "method": {"name": "r²SCAN", "program": "dft", "known_error": "In our tests on 21 metals, its reflectance near 633 nm missed the measured one by 4 percentage points in the median, but by 19 to 28 in copper, TiN and AuAl₂, and in an earlier test by 38 in VN."}, "notes": ["The spectrum is that of independent particles, without local fields or spin–orbit coupling. The free electrons' damping isn't calculated, but taken as 0.1 eV. The transitions between bands are smeared by 0.1 eV, and their lifetimes, which would smooth peaks and dips, are left out.", "A reflectance is a flat surface's at normal incidence, and the colour is that of its mirror reflection in daylight. They and ε are means over polarisations. The film is free-standing and has that mean ε, and the sunlight is AM1.5G. The sphere is far smaller than the wavelength, and a value for a range is a mean over photon energy.", "The lowest plasmon is taken as the first energy at which ε₁ rises through zero with an ε₂ under 2, or under 5 if that zero is sharp."], "values": {"unscreened_plasma_energy_of_free_electrons_eV": 4.83, "least_unscreened_plasma_energy_over_polarisations_eV": 3.96, "polarisation_of_plasmon_and_onset": "along b", "lowest_plasmon_eV": null, "interband_onset_eV": null, "reflectance_percent": {"450 nm": 72, "550 nm": 71, "633 nm": 69, "650 nm": 69}, "permittivity_at_633_nm": {"ε1": -5.2, "ε2": 51}, "interband_ε2": {"0.5 eV": 71, "0.75 eV": 73, "1 eV": 71, "1.25 eV": 67, "1.5 eV": 63, "2 eV": 50, "3 eV": 26, "5 eV": 7.0}, "plasmonic_quality_−ε1/ε2_at_633_nm": 0.1, "colour_CIELAB": {"L*": 87, "a*": -1, "b*": -1, "C*": 2}, "sunlight_absorbed_by_an_opaque_piece_percent": 30, "daylight_through_a_10_nm_film_percent": 7, "width_of_hyperbolic_range_eV": 0.0, "absorption_of_a_small_sphere_in_water_um2_per_um3": {"400 to 700 nm": 6.3, "700 to 1350 nm": 2.2}, "mean_interband_ε2_from_800_to_2500_nm": 69}, "structure": {"cell": {"a": 3.81, "b": 3.877, "c": 7.541}, "sites": [["V", "2q", 0, 0, 0.2417], ["Ru", "1b", 0.5, 0, 0], ["Ru", "1d", 0.5, 0, 0.5], ["Ru", "1e", 0, 0.5, 0], ["Pt", "1g", 0, 0.5, 0.5], ["Pt", "2t", 0.5, 0.5, 0.2488]], "relaxed_in": "r²SCAN", "starting_structure": "a calculated one from the Alexandria database"}, "ground_state": {"method": "r²SCAN", "program": "dft", "energy_above_hull_meV_per_atom": 7, "magnetic_order": "none"}, "notes_on_the_results": {"notes": ["The free electrons' plasma energy is 4.83 eV (5.0 along a, 5.5 along b and 4.0 along c). The plasmon is given for light polarised along b, where the crystal conducts best. That polarisation's ε₁ first rises through zero at 1.11 eV, but with an ε₂ of 55 that is too damped to count as a plasmon. That polarisation has no plasmon up to 24 eV.", "For light polarised along b, the ε₂ of the transitions between bands is already over 1 at 0.3 eV, the lowest energy that is looked at, so no onset is given.", "At 633 nm, depending on the polarisation, it reflects 69% along a, 67% along b and 70% along c, a contrast of 4 points by the unrounded values.", "The absorption of a small sphere of it in water has no strong, clear peak between 0.5 and 5 eV, but rises to 60 μm² per μm³ by 5 eV. The sphere's plasmon needs ε₁ near −3.5 and a small ε₂.", "From 0.49 eV to 1.11 eV, ε₁ is negative for one polarisation and positive for another, and that is the widest of several such stretches. But to count as hyperbolic it has to be larger in size than ε₂ in both, and no such range is 0.05 eV wide. Within that stretch it comes nearest at 0.61 eV, where ε is 5.1 + 64i along a, −25 + 89i along b and 24 + 80i along c."]}, "run_times": {"this_property": ["r²SCAN single point with independent-particle optics (8 atoms, 512 k-points, 141 bands, k·p interpolation between the k-points): 3.2 min on 4 vCPUs (AMD EPYC)."]}}